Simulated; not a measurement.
{"formula": "Ca3LaP3", "space_group": "P2_13", "property": "band gap", "method": {"name": "HSE06, without phonons or spin–orbit coupling, but for the values that name the coupling", "program": "dft", "known_error": "In our tests on 150 semiconductors to which it gave 1 to 4 eV, HSE06 missed the measured gap by 0.3 eV on average, and was up to about 1 eV too narrow in ionic ones."}, "notes": ["Coordinates of k are in the reciprocal axes of the conventional cell."], "structure": {"cell": {"a": 8.844}, "sites": [["Ca", "4a", 0.0648, 0.0648, 0.0648], ["Ca", "4a", 0.5688, 0.5688, 0.5688], ["Ca", "4a", 0.8123, 0.8123, 0.8123], ["La", "4a", 0.3151, 0.3151, 0.3151], ["P", "12b", 0.0002, 0.2501, 0.3761]], "relaxed_in": "r²SCAN", "starting_structure": "a calculated one from the Alexandria database"}, "values": {"band_gap_eV": 1.89, "gap_type": "direct", "valence_top_at": "Γ", "conduction_bottom_at": "Γ", "least_direct_gap_eV": 1.89, "band_gap_with_spin_orbit_eV": 1.87}, "ground_state": {"method": "r²SCAN", "program": "dft", "energy_above_hull_meV_per_atom": 0, "band_gap_eV": 1.56, "magnetic_order": "none"}, "notes_on_the_results": {"notes": ["The conduction bands are as low at a point near k = (0.33, 0, 0), to within 0.01 eV.", "The gap with spin–orbit coupling is HSE06's, less the 0.02 eV that the coupling takes from the gap in r²SCAN on this structure."]}, "run_times": {"this_property": ["HSE06 single point with band energies, 2 runs (28 atoms, 3×3×3 k-mesh): 67 s (bands at 3 k-points) and 70 s (bands at 1 k-point) on 16 vCPUs (AMD EPYC).", "r²SCAN+SOC single point with band energies (28 atoms, 3×3×3 k-mesh, with a search for the band edges over many further k-points): 2.5 min on 16 vCPUs (AMD EPYC).", "Together these used 77 vCPU-minutes.", "Of these, the runs added for a study of the band edges with spin–orbit coupling (methods run: r²SCAN+SOC) used 40 vCPU-minutes.", "A calculation may also rest on runs that weren't added for it."]}}